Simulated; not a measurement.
{"step": "H in the O vacancy + H on a nearby anion → the vacancy + H₂, in a cell of charge +2", "site": "a vacancy of O", "place": "5.5 Å into the amorphous HfO₂ from interface 2, amorphous InGaZn₄O₇ over amorphous HfO₂", "stack": "amorphous HfO₂ on amorphous InGaZn₄O₇", "series": ["the reactions of one O vacancy (at O72, a vacancy of O) in a stack of amorphous HfO₂ on amorphous InGaZn₄O₇, by the reagent", "the step H in the O vacancy + H on a nearby anion → the vacancy + H₂, in a cell of charge +2, at the O vacancy of amorphous HfO₂ in a stack of amorphous HfO₂ on amorphous InGaZn₄O₇, by its depth at interface 2, amorphous InGaZn₄O₇ over amorphous HfO₂"], "model": "The clean cell has 263 atoms and is 11.0 × 11.0 Å in the plane. It repeats 14 Å of amorphous InGaZn₄O₇ and 12 Å of amorphous HfO₂, with no vacuum. The periodic stack has 14 Å of amorphous InGaZn₄O₇ and 12 Å of amorphous HfO₂, with two abrupt interfaces and no hydrogen. Both glasses were melted and quenched together, with walls to keep their cations from mixing, on the learned potential NEP89, and then annealed on the learned potential PET-MAD, while a restraint kept the layers from polarising along the normal. This one was chosen from 10 that r²SCAN relaxed, by their energies, gaps, built-in fields and odd coordinations. r²SCAN aged it by keeping whichever of 560 local disturbances lowered it, and relaxed its atoms and its period at a fixed area. It is one model of many possible local structures.", "method": "Plane-wave PAW DFT in our DFT code, with waves that fade out about a cutoff of 510 eV and end at 561, the one k-point (¼, ¼, ¼) and 0.01 eV of Gaussian smearing. A model of springs sketched routes for this step, with its possible partners and the sides from which they meet. A learned potential followed those, and proposed 3 routes. The meta-GGA r²SCAN took a single point at each one's top, and relaxed the ends of each, with all atoms free in a fixed lattice. It ran a climbing-image nudged elastic band of five inner images on 1 of them. The screened hybrid HSE06 then relaxed that route's ends and band again. The values in the double range-separated hybrid HISS are single points on HSE06's structures. A charge's periodic images are removed by this study's own solution of Komsa and Pasquarello's model for layered dielectrics. A band edge is the bulk's in the same functional, lined up by the potential in its layer. Every functional's start, top and end were solved with a search for lower electronic states. This is one step at one site of one model, and another mechanism can be lower. The energies have no vibrations, tunnelling or temperature.", "known_errors": "Against 10 measured activation energies of H₂'s reaction with dangling bonds and of the H's loss, with zero-point terms, HSE06 was 0.35 eV off on average (16% of their size). That missed our marks, but beat predicting no change between like cases. The others' mean misses were: HISS 0.36 eV (17%), r²SCAN 0.39 eV (18%). At the Si and Ge of a channel, its barriers counted from H₂ in the gas were on average 0.33 eV too low (21%), and its energies to free an H atom 0.48 eV too high (18%). Some of the measured barriers count from H₂ dissolved in the oxide, which could move that first error by 0.1 eV (6%) either way. Those are all in Si, SiGe, SiC or SiO₂, and no other material's, passivant's or step's energy was checked. In 162 cases drawn at random, a wider search from another seed found a top over 0.1 eV lower in r²SCAN for 11, by up to 1.05 eV (65% of its barrier). In 124 cases, VASP's r²SCAN barrier on the same structures differed by 0.01 eV on average (0.9%).", "notes": ["In HSE06 and r²SCAN the end's H₂ is stretched, so it is bound to the site and not free.", "In HSE06 the path from the end has to climb at least 0.91 eV out of a well past the top, which is more than its barrier. So no rate is given that way.", "In HSE06 the path passes a well of at least 0.91 eV, so it is more than one step, and only one of its tops was climbed.", "In r²SCAN the path passes a well of at least 0.47 eV, so it is more than one step, and only one of its tops was climbed.", "In r²SCAN another route's start, with the reactants placed otherwise, lies 0.17 eV under this one's, so the barrier from there is that much higher.", "The two paths differ in whether Hf155–O186 changes, so some of the functionals' spread may come from that."], "conventions": "The reaction energy is the end's less the start's. Each is this route's own local minimum, with the reactants or the products side by side, and their lowest form can lie well under it. Atoms keep their numbers in the clean stack, but for added ones and the site's own H, which follow those, and z runs across the layers. Each near atom is given in one periodic image, so a bond may cross the cell's edge. An IAO charge is an atom's charge in our DFT code's intrinsic atomic orbitals. This thin cell's gap is wider than the bulk's, so it can hold a carrier on atoms that it would leave in a thick layer.", "bonds_in_HSE06": {"broken": ["Hf144–O212", "Hf146–O237", "Hf146–H264", "Hf155–O186", "Hf181–O237", "O184–H265"], "formed": ["O82–Hf176", "Hf178–H265", "Hf179–O237", "Hf181–O251", "H264–H265"]}, "barrier_eV": {"HSE06": 1.78, "HISS": 1.89, "r²SCAN": 1.65}, "reverse_barrier_eV": {"HSE06": 0.36, "HISS": 0.43, "r²SCAN": 0.37}, "reaction_energy_eV": {"HSE06": 1.42, "HISS": 1.47, "r²SCAN": 1.28}, "agreement_of_the_functionals": {"spread_of_the_barrier": "0.24 eV, or 13% of HSE06's barrier", "all_give_the_reaction_energy_one_sign": true}, "paths": {"HSE06": {"distance_along_it_angstrom": [0.0, 2.22, 3.52, 4.43, 5.9, 8.23, 9.52], "uncorrected_energy_eV": [0.0, 0.81, 0.96, 1.03, 0.12, 1.77, 1.43], "lengths_angstrom": {"O82–Hf176": [3.09, 3.05, 3.04, 3.05, 3.04, 2.6, 2.48], "Hf144–O212": [2.22, 2.21, 2.3, 2.29, 2.3, 2.71, 3.12], "Hf146–O237": [2.36, 2.47, 2.96, 2.87, 2.57, 3.14, 3.36], "Hf146–H264": [2.12, 2.09, 2.06, 2.1, 2.09, 2.23, 2.5], "Hf155–O186": [2.43, 2.45, 2.49, 2.48, 2.48, 2.66, 2.83], "Hf164–H264": [2.16, 2.24, 2.79, 2.71, 2.47, 2.46, 2.17], "Hf178–H264": [2.61, 2.65, 2.29, 2.34, 2.36, 2.37, 2.66], "Hf178–H265": [4.16, 3.29, 2.85, 2.93, 4.09, 2.7, 2.43], "Hf179–O237": [2.99, 2.99, 2.18, 2.19, 2.28, 2.09, 2.07], "Hf181–O237": [2.2, 2.2, 2.57, 2.56, 2.61, 3.31, 3.49], "Hf181–O251": [3.01, 3.1, 3.07, 3.04, 2.87, 2.16, 2.15], "Hf181–H264": [2.05, 2.02, 1.99, 2.01, 2.02, 2.51, 2.41], "O184–H265": [0.98, 0.99, 0.98, 0.96, 0.98, 1.33, 2.26], "H264–H265": [2.67, 2.12, 1.82, 1.65, 2.74, 0.91, 0.78]}}, "r²SCAN": {"distance_along_it_angstrom": [0.0, 1.44, 3.1, 4.99, 6.01, 7.7, 9.01], "uncorrected_energy_eV": [0.0, 1.0, 0.68, 1.05, 0.59, 1.63, 1.28], "lengths_angstrom": {"O82–Hf176": [3.06, 3.04, 3.02, 3.01, 2.95, 2.59, 2.47], "Hf144–O212": [2.22, 2.2, 2.23, 2.3, 2.3, 2.68, 3.1], "Hf146–O237": [2.38, 2.44, 2.52, 2.9, 2.77, 3.14, 3.37], "Hf146–H264": [2.12, 2.14, 2.08, 2.09, 2.09, 2.21, 2.5], "Hf164–H264": [2.16, 2.26, 2.27, 2.75, 2.68, 2.48, 2.16], "Hf178–H264": [2.62, 2.61, 2.59, 2.32, 2.25, 2.36, 2.67], "Hf178–H265": [4.16, 2.98, 3.75, 2.85, 3.42, 2.71, 2.43], "Hf179–O237": [2.99, 2.99, 2.91, 2.2, 2.18, 2.1, 2.08], "Hf181–O237": [2.21, 2.21, 2.22, 2.63, 2.84, 3.29, 3.48], "Hf181–O251": [3.0, 3.04, 3.08, 2.99, 2.67, 2.2, 2.18], "Hf181–H264": [2.05, 2.06, 2.03, 2.02, 2.03, 2.49, 2.4], "O184–H265": [0.99, 0.97, 1.03, 0.97, 0.96, 1.32, 2.26], "H264–H265": [2.67, 1.56, 2.54, 1.57, 2.28, 0.92, 0.78]}}}, "hydrogen's_vibrations_in_r²SCAN": {"moving_atoms_with_all_others_held": ["H264", "H265"], "harmonic_modes_per_cm": {"start": [956, 1003, 1121, 1207, 1399, 3133], "top": ["501i", 736, 960, 1311, 1499, 2078], "end": [564, 684, 829, 940, 1192, 3695]}, "zero_point_energy_to_add_eV": {"barrier": {"H": -0.139, "D": -0.098}, "reverse_barrier": {"H": -0.082, "D": -0.058}, "reaction_energy": {"H": -0.057, "D": -0.04}}}, "rates": {"about": "Estimates as (kT/h) exp(−barrier/kT), with any zero-point term above, and with no entropy or tunnelling. They are for atoms that already lie as at that end, so the supply of a reactant isn't in them. A barrier under 0.15 eV has none, nor has a path with no top between its ends, or an end that is held or that lies over a dip. The isotope ratio is from the harmonic partition functions of the modes above. An error of 0.1 eV is a factor of 18 at 125 °C, and of 6 at 400 °C.", "forward at 125 °C": {"log10_per_second": {"HSE06": -7.9, "HISS": -9.2, "r²SCAN": -6.2}, "spread_in_decades": 3.0, "rate_over_that_with_D_for_every_moving_H": 3.3}, "forward at 400 °C": {"log10_per_second": {"HSE06": 0.9, "HISS": 0.0, "r²SCAN": 1.8}, "spread_in_decades": 1.8, "rate_over_that_with_D_for_every_moving_H": 2.1}, "reverse at 125 °C": {"log10_per_second": {"r²SCAN": 9.3}, "rate_over_that_with_D_for_every_moving_H": 2.5}, "reverse at 400 °C": {"log10_per_second": {"r²SCAN": 11.0}, "rate_over_that_with_D_for_every_moving_H": 2.0}}, "electrons_in_HSE06": {"gap of amorphous InGaZn₄O₇, eV": 2.47, "start": {"iao_charges": {"H264": -0.28, "H265": 0.37, "Hf181": 1.45, "Hf146": 1.52, "Hf164": 1.51, "Hf178": 1.51, "O184": -0.7}}, "top": {"iao_charges": {"H264": -0.17, "H265": 0.21, "Hf181": 1.54, "Hf146": 1.55, "Hf164": 1.51, "Hf178": 1.48, "O184": -0.76}, "localised orbitals over the valence edge of amorphous InGaZn₄O₇": [{"eV": 5.44, "spin": "both", "filling": 0.0, "largest_shares": {"Hf146": 0.1, "Hf178": 0.05, "H264": 0.05, "Hf152": 0.05}}]}, "end": {"iao_charges": {"H264": -0.07, "H265": 0.15, "Hf181": 1.54, "Hf146": 1.59, "Hf164": 1.48, "Hf178": 1.5, "O184": -0.75}, "localised orbitals over the valence edge of amorphous InGaZn₄O₇": [{"eV": 5.5, "spin": "both", "filling": 0.0, "largest_shares": {"Hf146": 0.09, "Hf160": 0.07, "Hf165": 0.04, "Hf178": 0.04}}]}}, "ends_in_HSE06": {"start": [{"atom": "H264", "bonds_angstrom": {"Hf181": 2.049, "Hf146": 2.12, "Hf164": 2.156}, "bond_angles_degrees": [103.0, 108.5, 111.4]}, {"atom": "H265", "bonds_angstrom": {"O184": 0.984}}, {"atom": "Hf181", "bonds_angstrom": {"O258": 1.971, "O233": 1.988, "O82": 2.024, "H264": 2.049, "O212": 2.19, "O237": 2.2}}, {"atom": "Hf146", "bonds_angstrom": {"O133": 2.076, "H264": 2.12, "O211": 2.125, "O108": 2.135, "O135": 2.184, "O212": 2.246, "O237": 2.357, "O224": 2.492}}, {"atom": "Hf164", "bonds_angstrom": {"O218": 2.053, "O77": 2.081, "O135": 2.104, "O219": 2.105, "H264": 2.156, "O184": 2.214, "O233": 2.257, "O136": 2.71}}, {"atom": "Hf178", "bonds_angstrom": {"O205": 2.074, "O194": 2.074, "O258": 2.075, "O229": 2.088, "O224": 2.095, "O237": 2.32, "O94": 2.372}}, {"atom": "O184", "bonds_angstrom": {"H265": 0.984, "Hf153": 2.184, "Hf157": 2.193, "Hf164": 2.214}, "bond_angles_degrees": [96.4, 98.3, 103.1, 104.0, 114.8, 132.9]}], "end": [{"atom": "H264", "bonds_angstrom": {"H265": 0.778, "Hf164": 2.17, "Hf181": 2.405}, "bond_angles_degrees": [90.6, 106.7, 119.7]}, {"atom": "H265", "bonds_angstrom": {"H264": 0.778, "Hf178": 2.431}, "bond_angles_degrees": [98.6]}, {"atom": "Hf181", "bonds_angstrom": {"O233": 1.977, "O212": 2.002, "O82": 2.058, "O258": 2.069, "O251": 2.147, "H264": 2.405}}, {"atom": "Hf146", "bonds_angstrom": {"O211": 1.994, "O133": 2.03, "O135": 2.07, "O108": 2.125, "O212": 2.25, "O224": 2.345}}, {"atom": "Hf164", "bonds_angstrom": {"O218": 1.981, "O77": 2.077, "O184": 2.094, "O135": 2.095, "O219": 2.133, "H264": 2.17, "O233": 2.343, "O136": 2.803}}, {"atom": "Hf178", "bonds_angstrom": {"O205": 2.027, "O229": 2.057, "O258": 2.071, "O224": 2.093, "O237": 2.178, "O194": 2.178, "H265": 2.431, "O94": 2.728}}, {"atom": "O184", "bonds_angstrom": {"Hf153": 2.06, "Hf157": 2.078, "Hf164": 2.094}, "bond_angles_degrees": [98.9, 103.7, 136.9]}]}, "near_atoms_in_HSE06_angstrom": {"start": {"H265": [-1.7, 0.35, 0.78], "H264": [0.54, -0.83, -0.06], "O184": [-1.32, 0.7, -0.06], "Hf164": [-0.95, -0.84, -1.61], "O224": [0.57, 0.87, 1.89], "O194": [1.39, 1.71, -0.47], "Hf146": [-0.27, -1.47, 1.8], "O135": [-1.55, -1.92, 0.09], "Hf153": [-0.22, 2.48, 0.55], "Hf178": [2.44, 0.64, 0.97], "O77": [-0.19, 0.84, -2.57], "O233": [0.92, -1.98, -2.16], "O258": [3.1, -0.69, -0.48], "O212": [0.66, -3.34, 0.95], "O211": [-2.0, -0.36, 2.32], "Hf181": [1.93, -2.28, -0.48], "O218": [-2.8, -0.03, -2.0], "Hf157": [-3.09, 1.74, -0.82], "Hf158": [1.62, 2.01, -2.5], "O70": [-2.37, 2.3, 1.61], "O237": [2.08, -1.56, 1.6], "O115": [-1.55, 3.18, -0.78], "O219": [-1.69, -2.7, -2.28], "O108": [0.64, -1.58, 3.73], "O232": [-4.08, 0.25, 0.39], "O133": [-1.37, -2.93, 2.77], "O229": [3.07, 0.54, 2.96], "O205": [4.2, 1.49, 0.27], "O94": [2.53, 2.8, 1.95], "O136": [-0.14, -1.22, -4.17], "Hf166": [-3.89, -1.14, 1.83], "O251": [0.88, -4.7, -1.93], "Hf179": [2.64, -0.82, 4.44], "O82": [3.41, -3.65, -0.39], "O186": [0.75, -4.49, 3.45], "Hf144": [-0.04, -5.4, 1.39], "Hf176": [5.22, -3.31, -2.87], "Hf155": [1.84, 5.41, 5.33]}, "top, those over 0.1 Å from the start": {"H265": [0.0, 0.0, 0.0], "H264": [0.64, -0.65, 0.03], "O184": [-1.12, 0.69, -0.17], "Hf164": [-1.06, -0.8, -1.75], "Hf146": [-0.49, -1.4, 1.79], "O135": [-1.44, -1.93, -0.01], "Hf178": [2.46, 0.52, 1.0], "O77": [-0.17, 0.84, -2.67], "O233": [0.84, -1.88, -2.29], "O258": [2.98, -0.93, -0.4], "O212": [0.92, -2.91, 0.91], "O211": [-2.13, -0.42, 2.4], "Hf181": [1.92, -2.63, -0.83], "Hf157": [-3.0, 1.69, -0.66], "O70": [-2.44, 2.23, 1.56], "O237": [2.63, -1.36, 2.15], "O115": [-1.53, 3.27, -0.68], "O219": [-1.78, -2.69, -2.34], "O108": [0.56, -1.59, 3.63], "O232": [-4.17, 0.23, 0.35], "O133": [-1.38, -2.98, 2.68], "O229": [3.05, 0.89, 2.95], "O205": [4.14, 1.4, 0.26], "O94": [2.47, 3.06, 1.95], "O136": [-0.26, -1.17, -4.24], "Hf166": [-4.02, -1.08, 1.85], "O251": [1.13, -4.45, -1.68], "Hf179": [2.63, -0.79, 4.15], "O82": [3.67, -3.69, -0.67], "O186": [0.72, -4.47, 3.3], "Hf144": [0.05, -5.42, 1.44], "Hf176": [5.13, -3.39, -2.8]}, "end, those over 0.1 Å from the start": {"H265": [0.82, -0.01, -0.58], "H264": [0.62, -0.72, -0.33], "O184": [-1.28, 0.72, -0.18], "Hf164": [-1.09, -0.74, -1.67], "O224": [0.6, 0.74, 1.86], "O194": [1.43, 1.57, -0.48], "Hf146": [-0.52, -1.32, 1.82], "O135": [-1.4, -1.91, 0.04], "Hf153": [-0.2, 2.35, 0.48], "Hf178": [2.53, 0.5, 1.07], "O77": [-0.18, 0.84, -2.67], "O233": [0.84, -1.89, -2.35], "O258": [3.01, -0.91, -0.36], "O212": [1.03, -2.64, 0.86], "O211": [-2.16, -0.37, 2.41], "Hf181": [1.98, -2.62, -0.91], "O218": [-2.92, -0.04, -1.98], "Hf157": [-3.05, 1.69, -0.67], "O70": [-2.5, 2.24, 1.61], "O237": [2.82, -1.32, 2.22], "O115": [-1.56, 3.29, -0.65], "O108": [0.63, -1.64, 3.58], "O232": [-4.19, 0.24, 0.37], "O229": [3.02, 0.93, 3.02], "O94": [2.45, 3.08, 1.97], "O136": [-0.24, -1.16, -4.31], "Hf166": [-4.03, -1.07, 1.87], "O251": [1.14, -4.45, -1.65], "Hf179": [2.66, -0.8, 4.22], "O82": [3.73, -3.68, -0.74], "O186": [0.67, -4.45, 3.19], "Hf144": [0.05, -5.55, 1.43], "Hf176": [5.12, -3.4, -2.78], "Hf155": [1.92, 5.3, 5.4]}}, "run_times": ["r²SCAN relaxation in our DFT code (263 atoms): 108 s on 16 vCPUs (AMD EPYC).", "r²SCAN single point with a search for lower states in our DFT code, 4 runs (263 to 264 atoms): 173 to 263 s each on 32 vCPUs (AMD EPYC, Intel Xeon).", "sketches of the reaction's routes from a model of springs: 4 s on 2 vCPUs (AMD EPYC).", "searches for saddles and their ends with a learned potential, and not DFT (264 atoms): 31 s on one shared H100.", "r²SCAN single point in our DFT code, 3 runs (264 atoms): 61 to 84 s each on 16 vCPUs (AMD EPYC).", "r²SCAN relaxation of a reaction's end in our DFT code, 6 runs (264 atoms): 159 to 496 s each on 16 vCPUs (AMD EPYC, Intel Xeon).", "r²SCAN elastic band in our DFT code (264 atoms): 847 s on 32 vCPUs (AMD EPYC).", "HSE06 relaxation in our DFT code (263 atoms): 42 s on one H200.", "HSE06 single point with a search for lower states in our DFT code (263 atoms): 1,211 s on 32 vCPUs (AMD EPYC).", "HSE06 relaxation of a reaction's end in our DFT code, 2 runs (264 atoms): 20 to 21 s each on one H200.", "HSE06 elastic band in our DFT code (264 atoms): 5,368 s on 60 vCPUs (AMD EPYC).", "HSE06 single point with a search for lower states in our DFT code, 3 runs (264 atoms): 59 to 61 s each on one H200.", "HISS single point with a search for lower states in our DFT code, 3 runs (264 atoms): 77 to 97 s each on one H200.", "HISS single point with a search for lower states in our DFT code (263 atoms): 1,617 s on 32 vCPUs (AMD EPYC).", "r²SCAN displacements of hydrogen in our DFT code, 3 runs (264 atoms): 695 to 865 s each on 16 vCPUs (AMD EPYC, Intel Xeon)."]}